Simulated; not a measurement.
{"formula": "Zr5Ga2C3", "space_group": "R-3m", "property": "surface energy and work function", "of": {"face": "(0 0 0 1)", "terminations": ["Zr, with C at 1.18 Å beneath it as cut", "Ga, with Zr at 2.26 Å and C at 3.53 Å beneath it as cut"]}, "method": {"name": "r²SCAN on a slab", "program": "dft", "known_error": "In our r²SCAN tests, work functions were 0.2 eV too low on average and up to 0.7 (37 faces of 16 crystals), and five elements' mean surface energies within 21% of measurement; compounds' are untested."}, "notes": ["The surface stress is rough: in our test on one face of a metal, it went from 0.8 to 1.9 N/m with the mesh and the thickness.", "The cut breaks 31.1 Zr–Ga (2.99 Å) bonds per nm², for the two new faces together.", "The slab's two sides differ, so its energy and stress are their means, and any pair of numbers is in the order of the terminations.", "The slab is bare and stoichiometric. A learned potential (PET-OMat) chose its cut and starting positions, from which r²SCAN relaxed it, with its middle held. A reconstruction may have been missed, and no other thickness was tried."], "values": {"mean_surface_energy_J_per_m2": 2.0, "work_function_eV": [4.54, 4.48], "mean_tensile_surface_stress_averaged_over_directions_N_per_m": 1.7, "outer_atoms_move_out_from_slab_middle_A": [{"Zr": -0.04}, {"Ga": -0.07}]}, "structure": {"cell": {"a": 3.34, "c": 50.445}, "sites": [["Zr", "3a", 0, 0, 0], ["Zr", "6c", 0, 0, 0.1918], ["Zr", "6c", 0, 0, 0.2819], ["Ga", "6c", 0, 0, 0.0967], ["C", "3b", 0, 0, 0.5], ["C", "6c", 0, 0, 0.3614]], "relaxed_in": "r²SCAN", "starting_structure": "a calculated one, made by putting other elements into a structure from the Materials Project or the Crystallography Open Database and relaxing it with the learned potential PET-OMat", "slab": {"atoms": 10, "thickness_A": 16.8, "surface_cell": {"a": 3.34, "b": 3.34, "gamma": 120.0}}}, "ground_state": {"method": "r²SCAN", "program": "dft", "energy_above_hull_meV_per_atom": 16, "magnetic_order": "none"}, "notes_on_the_results": {"notes": ["Another cut of this face gives 2.04 J/m², as the mean of its two sides."]}, "run_times": {"this_property": ["The learned potential PET-OMat, first guess at the structure, which DFT may not use (10 atoms): 7 s on 4 vCPUs (Intel Xeon).", "The learned potential PET-OMat, screening and relaxations of candidate slabs, 3 runs (at most 112 atoms): from 1.9 min (1 face) to 9.5 min (14 faces) on 16 vCPUs (AMD EPYC), summing to 14 min.", "r²SCAN relaxation in a fixed cell, 3 runs (cell with vacuum): from 13 s (10 atoms, 121 k-points, 4 steps) to 2.6 min (40 atoms, 33 k-points, 5 steps) on 16 vCPUs, summing to 3.2 min.", "r²SCAN relaxation in a fixed cell (40 atoms, 33 k-points, cell with vacuum, 6 steps): 7 s on one H100 GPU.", "r²SCAN single point, 6 runs: from 20 s (10 atoms, 289 k-points, cell with vacuum) to 5.8 min (40 atoms, 68 k-points, cell with vacuum) on 4 vCPUs, summing to 12 min.", "r²SCAN single point (40 atoms, 68 k-points, cell with vacuum): 4 s on one H100 GPU.", "Together these used 5.4 vCPU-hours and 11 s of an H100.", "These runs were for 4 cuts of its faces together."]}}